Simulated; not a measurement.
{"formula": "Pd5AuP2", "space_group": "Immm", "property": "electric field gradients and quadrupole couplings", "method": {"name": "r²SCAN", "program": "dft", "known_error": "These runs use's own PAW data, which differ from the ground state's."}, "notes": ["The gradients are for atoms at rest. Vzz is the tensor's principal value of largest size. A coupling is the size of eQVzz/h, for the isotope's tabulated quadrupole moment Q (Stone, IAEA, INDC(NDS)-0833, 2021). A site's number counts its element's sites in the structure's order.", "Spin–orbit coupling is left out, which can move the gradients at and beside Au. In our tests it moved some heavy elements' by next to nothing, and Bi's in Bi₂Se₃ by over half."], "caution": "Some of these results are doubtful; see the notes after them.", "structure": {"cell": {"a": 3.556, "b": 6.138, "c": 11.413}, "sites": [["Pd", "2a", 0, 0, 0], ["Pd", "8l", 0, 0.251, 0.3535], ["Au", "2d", 0.5, 0, 0.5], ["P", "4i", 0, 0, 0.2021]], "relaxed_in": "r²SCAN", "starting_structure": "a calculated one from the Alexandria database"}, "values": {"sites": {"Pd1": {"Vzz_1e21_V_per_m2": null}, "Pd2": {"Vzz_1e21_V_per_m2": null}, "Au": {"Vzz_1e21_V_per_m2": 12.7, "asymmetry": 0.01, "Vzz_axis": "along c", "isotope": "197Au", "quadrupole_coupling_size_MHz": 168, "highest_NQR_line_MHz": 84.2}, "P": {"Vzz_1e21_V_per_m2": 4.08, "asymmetry": 0.9}}}, "ground_state": {"method": "r²SCAN", "program": "dft", "energy_above_hull_meV_per_atom": 35, "magnetic_order": "none"}, "notes_on_the_results": {"notes": ["In 10²¹ V/m², Vzz comes out as −1.82 (asymmetry 0.75) at Pd1 and −1.9 (asymmetry 0.06) at Pd2. That isn't given as a value, since it's what is left of large parts that cancel, on which our codes have disagreed.", "By Löwdin's projections in the DFT code, Au's d orbitals hold 9.78 electrons, and dxy + dx²−y² − (dxz + dyz)/2 − dz² is +0.01, with z along the axis of Vzz. These counts move charge from anions to cations, so they compare only between sites with like neighbours, and to about 0.03 electron. A positive imbalance makes Vzz more positive, but uneven p orbitals, which aren't counted, often outweigh it.", "The gradient at Au is less sure than the known error says. Those of linear gold(I) were 11 to 38% too small, and those of square-planar gold(III) up to 1.9 mm/s off, most of all where the measured one is near zero.", "At P, a coarser mesh of k-points may change the gradient by up to a quarter, or by 0.04 × 10²¹ V/m² where it is small.", "Where the asymmetry is near 1, Vzz's sign and axis say little."]}, "run_times": {"this_property": ["r²SCAN single point with electric field gradients (8 atoms, 3,136 k-points): 2.4 min on 4 vCPUs (Intel Xeon).", "r²SCAN single point with electric field gradients on a coarser k-mesh as a check (8 atoms, 1,536 k-points): 20 s on 4 vCPUs (Intel Xeon).", "r²SCAN single point (8 atoms, 768 k-points): 31 s on 4 vCPUs (AMD EPYC).", "Together these used 13 vCPU-minutes."]}}